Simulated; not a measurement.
{"formula": "Rb2Pu2HfS6", "space_group": "C2/m", "property": "altermagnetism and spin splitting", "method": {"name": "r²SCAN+rVV10", "program": "dft", "known_error": "Its classing of a given order agreed with a second analysis for all 137 antiferromagnets in our tests, so it is as sure as the calculated order and structure."}, "notes": ["These values belong to the calculated collinear order, which may well not be the real one, and another order would have others.", "The values leave out spin–orbit coupling.", "The remaining notes are on the crystal's structure and ground state.", "A partly filled 5f shell has several states in r²SCAN, and a calculation can end in one that is up to 0.1 eV per atom above the lowest, with another gap and another ranking of the magnetic orders.", "The moments on plutonium are the spins alone, without the orbital moment, which opposes the spin and is usually as large or larger. The real moments on plutonium, and their order, may be quite different, or they may vanish. With five 5f electrons plutonium's real moment is about 1 μB at most, and with six it is zero, so a larger spin here doesn't mean a larger real moment.", "r²SCAN puts the filled 5f levels of plutonium too high and the empty ones too low, so the real gap may be much wider than r²SCAN's.", "With spin–orbit coupling a gap in r²SCAN+rVV10 is usually too narrow, so it needn't be nearer the real one than the gap without.", "r²SCAN+rVV10 can choose the wrong magnetic order, or give one to a crystal that really has none."], "caution": "The crystal's structure or ground state is in some doubt; see the notes after the results.", "values": {"is_altermagnet": false, "largest_spin_moment_within_a_sphere_μB": 4.7}, "structure": {"cell": {"a": 6.961, "b": 11.83, "c": 8.056, "beta": 107.03}, "sites": [["Rb", "4g", 0, 0.1715, 0], ["Pu", "4h", 0, 0.3339, 0.5], ["Hf", "2c", 0, 0, 0.5], ["S", "4i", 0.2422, 0, 0.3132], ["S", "8j", 0.2196, 0.155, 0.6877]], "relaxed_in": "r²SCAN+rVV10", "starting_structure": "a calculated one from the Alexandria database"}, "ground_state": {"method": "r²SCAN+rVV10", "program": "dft", "energy_above_hull_meV_per_atom": 10, "magnetic_order": "antiferromagnetic"}, "notes_on_the_results": {"notes": ["In the calculated order, spins are parallel out to 3.93 Å, and opposed in half of the Pu–Pu pairs at 4.01 Å. The real crystal's pattern can be another.", "It isn't an altermagnet, since a translation takes one spin's atoms to the other's, which makes the two spins' bands the same at every k-point. None of the orders that were searched is one.", "The remaining notes are on the crystal's structure and ground state.", "In its magnetic order, a distortion strains the crystal by up to 0.3%, which is averaged out in the structure that is given."]}}